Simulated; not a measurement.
{"formula": "Ca2HfTiAs4", "space_group": "P2/m", "property": "optical response and colour of a metal", "method": {"name": "r²SCAN", "program": "dft", "known_error": "In our tests on 21 metals, its reflectance near 633 nm missed the measured one by 4 percentage points in the median, but by 19 to 28 in copper, TiN and AuAl₂, and in an earlier test by 38 in VN."}, "notes": ["The spectrum is that of independent particles, without local fields or spin–orbit coupling. The free electrons' damping isn't calculated, but taken as 0.1 eV. The transitions between bands are smeared by 0.1 eV, and their lifetimes, which would smooth peaks and dips, are left out.", "A reflectance is a flat surface's at normal incidence, and the colour is that of its mirror reflection in daylight. They and ε are means over polarisations. The film is free-standing and has that mean ε, and the sunlight is AM1.5G. The sphere is far smaller than the wavelength, and a value for a range is a mean over photon energy. The dip is the lowest clear local minimum from 390 to 750 nm, and its place is only rough.", "The lowest plasmon is taken as the first energy at which ε₁ rises through zero with an ε₂ under 2, or under 5 if that zero is sharp. The strongest peak of energy loss can lie far higher. Over 8 eV ε₁ often grazes zero, so the plasmon can be many eV wide, and another zero could have counted. Its energy hasn't been tested against measurement."], "structure": {"cell": {"a": 6.728, "b": 3.886, "c": 7.099, "beta": 108.43}, "sites": [["Ca", "1a", 0, 0, 0], ["Ca", "1e", 0.5, 0.5, 0], ["Hf", "1f", 0, 0.5, 0.5], ["Ti", "1g", 0.5, 0, 0.5], ["As", "2m", 0.2466, 0, 0.721], ["As", "2n", 0.2677, 0.5, 0.2838]], "relaxed_in": "r²SCAN", "starting_structure": "a calculated one from the Alexandria database"}, "values": {"unscreened_plasma_energy_of_free_electrons_eV": 2.13, "least_unscreened_plasma_energy_over_polarisations_eV": 1.83, "polarisation_of_plasmon_and_onset": "in the direction in which the crystal conducts best", "lowest_plasmon_eV": 16.83, "interband_onset_eV": null, "reflectance_percent": {"450 nm": 35, "550 nm": 34, "633 nm": 40, "650 nm": 43}, "permittivity_at_633_nm": {"ε1": 2.4, "ε2": 9.8}, "dip_in_reflectance": {"wavelength_nm": 490, "reflectance_percent": 33}, "interband_ε2": {"0.5 eV": 4.8, "0.75 eV": 8.0, "1 eV": 19, "1.25 eV": 21, "1.5 eV": 18, "2 eV": 9.3, "3 eV": 12, "5 eV": 9.3}, "colour_CIELAB": {"L*": 66, "a*": 5, "b*": 0, "C*": 5}, "sunlight_absorbed_by_an_opaque_piece_percent": 58, "daylight_through_a_10_nm_film_percent": 45, "width_of_hyperbolic_range_eV": 0.0, "absorption_of_a_small_sphere_in_water_um2_per_um3": {"400 to 700 nm": 14, "700 to 1350 nm": 5.3}, "mean_interband_ε2_from_800_to_2500_nm": 15}, "ground_state": {"method": "r²SCAN", "program": "dft", "energy_above_hull_meV_per_atom": 8, "magnetic_order": "none"}, "notes_on_the_results": {"notes": ["The free electrons' plasma energy is 2.13 eV (2.3 at 7° from a, 2.2 along b and 1.8 nearly perpendicular to the ab plane). The plasmon is given for light polarised in the direction in which the crystal conducts best. That polarisation's ε₁ first rises through zero at 0.51 eV, but with an ε₂ of 8.9 that is too damped to count as a plasmon. The lowest zero that is sharp, or has little loss, is the plasmon at 16.83 eV.", "Up to 8 eV, the mean ε₂ of the transitions between bands has local peaks of 21 at 1.2 eV, 12 at 3.2 eV and 11 at 4.6 eV. For light polarised in the direction in which the crystal conducts best, the ε₂ of the transitions between bands is already over 1 at 0.3 eV, the lowest energy that is looked at, so no onset is given. A clear window, in which it stays under 1 just above the plasmon, is looked for only where the plasmon lies under 5 eV.", "At 633 nm, by axis, ε is −0.82 + 10i along a, 0.01 + 12i along b and 8.0 + 7.3i perpendicular to the ab plane. Depending on the polarisation, the reflectance runs from 32 to 45%, a contrast of 13 points.", "The absorption of a small sphere of it in water has no strong, clear peak between 0.5 and 5 eV, but rises to 51 μm² per μm³ by 5 eV. The sphere's plasmon needs ε₁ near −3.5 and a small ε₂.", "From 4.76 eV to 5.27 eV, ε₁ is negative for one polarisation and positive for another, and that is the widest of several such stretches. But to count as hyperbolic it has to be larger in size than ε₂ in both, and no such range is 0.05 eV wide. Within that stretch it comes nearest at 5.08 eV, where ε is −0.84 + 8.3i along b and 1.3 + 10i at 3° from c."]}, "run_times": {"this_property": ["r²SCAN single point with independent-particle optics (8 atoms, 336 k-points, 168-point k-mesh for the optics, 132 bands, k·p interpolation between the k-points): 1.9 min on 4 vCPUs (AMD EPYC)."]}}